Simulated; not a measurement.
{"material": "amorphous Hf₀.₈La₀.₂O₁.₉ on Si", "family": "amorphous insulators on silicon, germanium and other cubic channels", "design": {"channel": "Si", "host": "Hf", "guest": "La", "share": 0.2, "nitrogen": 0}, "what": "one periodic stack of amorphous Hf₀.₈La₀.₂O₁.₉ and Si(001), with two interfaces", "formula": "Hf32La8O92Si88", "method": "A stack is periodic, with two abrupt interfaces on Si(001), and has no native oxide, interlayer, hydrogen or fixed charge. The insulator has just enough extra anions to take the electrons of the faces' cut bonds. The insulator was melted and quenched between the faces by the learned potential PET-MAD, with every mass set to 25 u, under restraints that keep the channel whole, its back bonds free of anions, the anions apart and the film unpolarised. Then r²SCAN relaxed it for up to about eight steps at one k-point, with the channel's inner planes held, and lined up the two sides by the potentials at their atoms. The insulator's edges are medians over 6 cells of the glass alone, which PET-MAD quenched and r²SCAN relaxed. They are from PBE0 with 1/ε∞ of exact exchange, in one snapshot of PET-MAD's zero-point and 300 K vibrations. The channel's edges are HSE06's at r²SCAN's lattice, with the valence edge raised as spin–orbit coupling raises r²SCAN's. The code is our DFT code, but for the channel's lattice and spin–orbit shift and the glass's ε∞, which are VASP's.", "check_against_measurements": {"summary": "This method failed its check, against internal photoemission from one group on 12 channels and photoemission from seven groups on silicon. Between channels, a change in the insulator's conduction edge over the channel's valence edge was 0.68 eV off (root mean square), where 0.5 was allowed and predicting no change gives 0.70. A change of insulator was 0.69 eV off for electrons, against 0.64, and 0.87 for holes, against 0.92. Without silica, both were about twice as far off as predicting no change. Against internal photoemission, the conduction edges of insulators other than silica lay 0.5 eV too low on silicon, on average, and 0.5 eV too high on germanium. Barriers for holes were 0.7 eV too high on average, and Al₂O₃'s and HfO₂'s on silicon 0.9 to 2.3 eV too high. Nine of the alloy channels weren't compared, SiGe among them. The channel's gap, which the barrier for electrons subtracts, is unchecked, as are the density, the permittivity and the bonds.", "properties": {}}, "caveats": ["The potential feels no long-range field, and it sets where the ions near the interface end up, and so the interface's dipole. Melting eight pairs again in r²SCAN moved their mean barriers by up to 0.7 eV, and the standard errors leave that out.", "A stack has a gap if r²SCAN gives it over 0.3 eV at its one k-point. The others are averaged in, and the mean is unsound if they are the majority.", "By our own rule, a cell is partly crystallised if its cations' strongest Bragg peak is over half a perfect crystal's. Glassy ones have 0.15 to 0.4 of it, and some lie between.", "The hybrid's gaps of these glasses can miss those of real films by about 2 eV either way. Silica's is 9.9 eV against a measured 8.9 (Afanas'ev and Stesmans, 2000)."], "against_photoemission": "This very pair wasn't compared. In the check's HfO₂ on Si, the insulator's conduction edge over the channel's valence edge is 0.65 eV below the median of 3 series of measurements (whose values span 0.1 eV), and the barrier for holes is 1.12 eV above the median of 6 series of measurements (whose values span 0.6 eV). In the check's Hf₀.₉Si₀.₁O₂ on Si, the insulator's conduction edge over the channel's valence edge is 0.25 eV below one group's measured value, and the barrier for holes is 0.63 eV above one group's measured value. This design may miss by another amount.", "this_stack": {"electron_barrier_ev": 1.617, "hole_barrier_ev": 3.483, "r2scan_gap_at_one_k_point_ev": 1.279}, "mean_of_all_stacks": {"electron_barrier_ev": 1.648, "hole_barrier_ev": 3.462, "percent_with_a_gap": 100.0}, "partly_crystallised": false, "strongest_bragg_peak_of_the_cations": 0.353, "mean_atom_of_the_channel_faces": {"bonds_to_insulator_anions": 2.062, "bonds_to_insulator_cations": 0.0, "bonds_along_the_face": 0.0, "share_with_under_four_bonds": 0.0}, "largest_force_left_ev_angstrom": 0.101, "quench_ps": 13.8, "structure_from_learned_potential": {"lattice_angstrom": [[10.88, 0.0, 0.0], [0.0, 10.88, 0.0], [0.0, 0.0, 30.822]], "sites_fractional": [["Si", 0.9684, 0.9768, 0.4428], ["Si", 0.2645, 0.2638, 0.4383], ["Si", 0.0195, 0.5208, 0.4379], ["Si", 0.2224, 0.7331, 0.4444], ["Si", 0.5201, 0.0221, 0.4398], ["Si", 0.7169, 0.241, 0.443], ["Si", 0.46, 0.483, 0.4427], ["Si", 0.7586, 0.7696, 0.4332], ["Si", 0.1276, 0.3777, 0.3956], ["Si", 0.3757, 0.1254, 0.396], ["Si", 0.1197, 0.8774, 0.3998], ["Si", 0.3669, 0.6316, 0.3988], ["Si", 0.6145, 0.3827, 0.3985], ["Si", 0.8701, 0.1323, 0.4015], ["Si", 0.6251, 0.8869, 0.3929], ["Si", 0.8762, 0.627, 0.3949], ["Si", 0.9994, 0.2493, 0.3546], ["Si", 0.2476, 0.9993, 0.3543], ["Si", 0.002, 0.7525, 0.3524], ["Si", 0.2513, 0.5034, 0.3522], ["Si", 0.5, 0.2514, 0.3526], ["Si", 0.7551, 0.0082, 0.352], ["Si", 0.4993, 0.7505, 0.3539], ["Si", 0.7473, 0.4998, 0.3537], ["Si", 0.125, 0.125, 0.3089], ["Si", 0.375, 0.375, 0.3089], ["Si", 0.125, 0.625, 0.3089], ["Si", 0.375, 0.875, 0.3089], ["Si", 0.625, 0.125, 0.3089], ["Si", 0.875, 0.375, 0.3089], ["Si", 0.625, 0.625, 0.3089], ["Si", 0.875, 0.875, 0.3089], ["Si", 0.0, 0.0, 0.2647], ["Si", 0.25, 0.25, 0.2647], ["Si", 0.0, 0.5, 0.2647], ["Si", 0.25, 0.75, 0.2647], ["Si", 0.5, 0.0, 0.2647], ["Si", 0.75, 0.25, 0.2647], ["Si", 0.5, 0.5, 0.2647], ["Si", 0.75, 0.75, 0.2647], ["Si", 0.125, 0.375, 0.2206], ["Si", 0.375, 0.125, 0.2206], ["Si", 0.125, 0.875, 0.2206], ["Si", 0.375, 0.625, 0.2206], ["Si", 0.625, 0.375, 0.2206], ["Si", 0.875, 0.125, 0.2206], ["Si", 0.625, 0.875, 0.2206], ["Si", 0.875, 0.625, 0.2206], ["Si", 0.0, 0.25, 0.1765], ["Si", 0.25, 0.0, 0.1765], ["Si", 0.0, 0.75, 0.1765], ["Si", 0.25, 0.5, 0.1765], ["Si", 0.5, 0.25, 0.1765], ["Si", 0.75, 0.0, 0.1765], ["Si", 0.5, 0.75, 0.1765], ["Si", 0.75, 0.5, 0.1765], ["Si", 0.125, 0.125, 0.1324], ["Si", 0.375, 0.375, 0.1324], ["Si", 0.125, 0.625, 0.1324], ["Si", 0.375, 0.875, 0.1324], ["Si", 0.625, 0.125, 0.1324], ["Si", 0.875, 0.375, 0.1324], ["Si", 0.625, 0.625, 0.1324], ["Si", 0.875, 0.875, 0.1324], ["Si", 0.0032, 0.9939, 0.088], ["Si", 0.2523, 0.2515, 0.0857], ["Si", 0.0053, 0.4916, 0.0879], ["Si", 0.2574, 0.7454, 0.0886], ["Si", 0.5022, 0.9983, 0.0869], ["Si", 0.7511, 0.2506, 0.087], ["Si", 0.5013, 0.4974, 0.0854], ["Si", 0.7523, 0.7481, 0.0865], ["Si", 0.126, 0.3723, 0.0384], ["Si", 0.382, 0.1279, 0.0419], ["Si", 0.1429, 0.8771, 0.0453], ["Si", 0.3712, 0.6183, 0.0401], ["Si", 0.6306, 0.3758, 0.0403], ["Si", 0.8726, 0.1156, 0.0445], ["Si", 0.6264, 0.8719, 0.0408], ["Si", 0.8801, 0.6147, 0.0455], ["Si", 0.0228, 0.2072, 0.0018], ["Si", 0.2624, 0.0038, 0.9963], ["Si", 0.0304, 0.7271, 0.0095], ["Si", 0.2268, 0.52, 0.9909], ["Si", 0.5213, 0.2345, 0.9956], ["Si", 0.7262, 0.0229, 0.9968], ["Si", 0.476, 0.7677, 0.999], ["Si", 0.7583, 0.5016, 0.9952], ["O", 0.4993, 0.0645, 0.7068], ["O", 0.6239, 0.1284, 0.981], ["Hf", 0.3905, 0.8783, 0.9151], ["O", 0.0115, 0.5182, 0.7978], ["Hf", 0.2541, 0.2875, 0.6175], ["Hf", 0.6647, 0.988, 0.7087], ["O", 0.142, 0.8448, 0.8213], ["O", 0.5921, 0.0734, 0.8066], ["O", 0.2003, 0.2884, 0.5575], ["O", 0.3249, 0.7066, 0.6605], ["Hf", 0.7647, 0.1458, 0.808], ["Hf", 0.7667, 0.3934, 0.7279], ["O", 0.3235, 0.0305, 0.7871], ["Hf", 0.3957, 0.3846, 0.9006], ["La", 0.8973, 0.1668, 0.621], ["O", 0.3739, 0.7651, 0.7642], ["Hf", 0.7224, 0.5057, 0.6081], ["O", 0.7695, 0.9803, 0.9483], ["O", 0.6055, 0.3183, 0.7094], ["Hf", 0.3315, 0.1268, 0.7267], ["O", 0.8442, 0.7007, 0.8998], ["O", 0.964, 0.4642, 0.4824], ["Hf", 0.6068, 0.6619, 0.5243], ["O", 0.0205, 0.5187, 0.6996], ["La", 0.5839, 0.8131, 0.8099], ["O", 0.8391, 0.9595, 0.5828], ["O", 0.6758, 0.8187, 0.7414], ["O", 0.4744, 0.9621, 0.4845], ["O", 0.4948, 0.5366, 0.491], ["Hf", 0.7387, 0.6943, 0.6936], ["Hf", 0.2128, 0.7734, 0.5559], ["O", 0.0112, 0.0459, 0.6724], ["O", 0.1433, 0.2179, 0.7406], ["O", 0.7951, 0.0709, 0.7468], ["O", 0.0251, 0.3028, 0.8743], ["O", 0.8234, 0.4182, 0.958], ["O", 0.7975, 0.5716, 0.7474], ["La", 0.5431, 0.1927, 0.639], ["Hf", 0.6244, 0.4482, 0.8332], ["O", 0.006, 0.9398, 0.8837], ["O", 0.2612, 0.4727, 0.7424], ["O", 0.4959, 0.7389, 0.9457], ["Hf", 0.4518, 0.3924, 0.7351], ["O", 0.3398, 0.2857, 0.6908], ["Hf", 0.9816, 0.6417, 0.7493], ["O", 0.3919, 0.2504, 0.7756], ["O", 0.1204, 0.6241, 0.4515], ["O", 0.732, 0.5044, 0.6731], ["O", 0.3792, 0.8819, 0.9878], ["O", 0.8619, 0.8657, 0.4598], ["O", 0.5294, 0.4964, 0.7814], ["O", 0.5362, 0.5153, 0.8903], ["O", 0.7611, 0.7699, 0.5399], ["O", 0.4568, 0.5346, 0.6913], ["O", 0.188, 0.1878, 0.4741], ["La", 0.5256, 0.35, 0.5377], ["Hf", 0.654, 0.665, 0.9097], ["Hf", 0.8638, 0.3999, 0.5289], ["O", 0.7642, 0.1833, 0.877], ["O", 0.2941, 0.4604, 0.851], ["O", 0.5374, 0.8071, 0.5577], ["La", 0.2543, 0.6671, 0.8472], ["O", 0.5517, 0.5736, 0.59], ["Hf", 0.6877, 0.8575, 0.5983], ["O", 0.7834, 0.9653, 0.838], ["O", 0.2907, 0.2201, 0.8694], ["O", 0.7305, 0.3259, 0.7905], ["O", 0.9675, 0.219, 0.952], ["O", 0.2206, 0.7921, 0.9109], ["O", 0.1283, 0.8156, 0.619], ["Hf", 0.4328, 0.1447, 0.8319], ["O", 0.2615, 0.778, 0.4921], ["O", 0.4529, 0.1676, 0.5496], ["Hf", 0.983, 0.113, 0.7334], ["O", 0.5812, 0.0095, 0.5962], ["O", 0.956, 0.1205, 0.805], ["O", 0.8024, 0.4451, 0.8642], ["O", 0.7785, 0.6885, 0.6234], ["O", 0.9094, 0.7496, 0.8014], ["Hf", 0.4549, 0.9867, 0.5486], ["O", 0.0317, 0.7516, 0.5442], ["La", 0.1214, 0.1204, 0.9081], ["O", 0.9102, 0.7371, 0.6952], ["La", 0.1528, 0.346, 0.8161], ["O", 0.5189, 0.3015, 0.853], ["O", 0.223, 0.4685, 0.6474], ["O", 0.97, 0.8111, 0.9715], ["La", 0.015, 0.6374, 0.633], ["O", 0.7402, 0.3042, 0.4901], ["O", 0.0054, 0.0076, 0.4943], ["Hf", 0.031, 0.7782, 0.9135], ["O", 0.0773, 0.0631, 0.5861], ["O", 0.6648, 0.7009, 0.4651], ["O", 0.2387, 0.9758, 0.7048], ["O", 0.2823, 0.4712, 0.945], ["O", 0.1193, 0.6273, 0.9811], ["O", 0.3696, 0.3639, 0.4574], ["Hf", 0.1345, 0.3769, 0.6996], ["O", 0.41, 0.8025, 0.8561], ["Hf", 0.6819, 0.0104, 0.8935], ["Hf", 0.1001, 0.1602, 0.5314], ["O", 0.9119, 0.2875, 0.7148], ["O", 0.7156, 0.5138, 0.5362], ["O", 0.6562, 0.849, 0.663], ["O", 0.0879, 0.276, 0.6476], ["O", 0.9406, 0.2372, 0.5432], ["O", 0.4924, 0.0345, 0.8875], ["O", 0.2848, 0.6205, 0.5748], ["O", 0.0531, 0.6295, 0.8749], ["O", 0.1508, 0.7173, 0.7367], ["Hf", 0.908, 0.8725, 0.5319], ["O", 0.1356, 0.1115, 0.9888], ["O", 0.4199, 0.3723, 0.6073], ["O", 0.6186, 0.1307, 0.4531], ["O", 0.0382, 0.9468, 0.757], ["O", 0.2909, 0.9354, 0.5681], ["O", 0.6859, 0.6336, 0.8392], ["Hf", 0.1653, 0.9858, 0.6391], ["O", 0.3044, 0.1139, 0.6333], ["O", 0.682, 0.6077, 0.97], ["O", 0.7282, 0.097, 0.6615], ["O", 0.9024, 0.4767, 0.5889], ["O", 0.6906, 0.3217, 0.5953], ["O", 0.4665, 0.2888, 0.9508], ["Hf", 0.3843, 0.5604, 0.6254], ["Hf", 0.966, 0.924, 0.8186], ["Hf", 0.2195, 0.8839, 0.7646], ["O", 0.2818, 0.0181, 0.9411], ["Hf", 0.3199, 0.6447, 0.7193], ["O", 0.6301, 0.8365, 0.888], ["Hf", 0.8887, 0.6041, 0.8452], ["Hf", 0.8683, 0.3158, 0.9064]]}, "structure_after_r2scan": {"lattice_angstrom": [[10.88, 0.0, 0.0], [0.0, 10.88, 0.0], [0.0, 0.0, 30.822]], "sites_fractional": [["Si", 0.9693, 0.9748, 0.4433], ["Si", 0.2667, 0.2635, 0.438], ["Si", 0.023, 0.5211, 0.4391], ["Si", 0.224, 0.7319, 0.4454], ["Si", 0.5197, 0.0226, 0.4414], ["Si", 0.7159, 0.2393, 0.444], ["Si", 0.4612, 0.4795, 0.4435], ["Si", 0.7585, 0.7676, 0.4335], ["Si", 0.1285, 0.3785, 0.3963], ["Si", 0.3769, 0.1239, 0.3965], ["Si", 0.1208, 0.8757, 0.4004], ["Si", 0.3683, 0.6301, 0.4001], ["Si", 0.6154, 0.3809, 0.3993], ["Si", 0.8701, 0.1316, 0.4027], ["Si", 0.6245, 0.8867, 0.3944], ["Si", 0.8771, 0.6247, 0.3961], ["Si", 0.9996, 0.2495, 0.3549], ["Si", 0.2478, 0.9988, 0.3542], ["Si", 0.0015, 0.7514, 0.3528], ["Si", 0.2518, 0.5037, 0.3524], ["Si", 0.5003, 0.2507, 0.3527], ["Si", 0.7542, 0.0074, 0.3525], ["Si", 0.4994, 0.7502, 0.3542], ["Si", 0.7476, 0.4991, 0.3539], ["Si", 0.125, 0.125, 0.3089], ["Si", 0.375, 0.375, 0.3089], ["Si", 0.125, 0.625, 0.3089], ["Si", 0.375, 0.875, 0.3089], ["Si", 0.625, 0.125, 0.3089], ["Si", 0.875, 0.375, 0.3089], ["Si", 0.625, 0.625, 0.3089], ["Si", 0.875, 0.875, 0.3089], ["Si", 0.0, 0.0, 0.2647], ["Si", 0.25, 0.25, 0.2647], ["Si", 0.0, 0.5, 0.2647], ["Si", 0.25, 0.75, 0.2647], ["Si", 0.5, 0.0, 0.2647], ["Si", 0.75, 0.25, 0.2647], ["Si", 0.5, 0.5, 0.2647], ["Si", 0.75, 0.75, 0.2647], ["Si", 0.125, 0.375, 0.2206], ["Si", 0.375, 0.125, 0.2206], ["Si", 0.125, 0.875, 0.2206], ["Si", 0.375, 0.625, 0.2206], ["Si", 0.625, 0.375, 0.2206], ["Si", 0.875, 0.125, 0.2206], ["Si", 0.625, 0.875, 0.2206], ["Si", 0.875, 0.625, 0.2206], ["Si", 0.0, 0.25, 0.1765], ["Si", 0.25, 0.0, 0.1765], ["Si", 0.0, 0.75, 0.1765], ["Si", 0.25, 0.5, 0.1765], ["Si", 0.5, 0.25, 0.1765], ["Si", 0.75, 0.0, 0.1765], ["Si", 0.5, 0.75, 0.1765], ["Si", 0.75, 0.5, 0.1765], ["Si", 0.125, 0.125, 0.1324], ["Si", 0.375, 0.375, 0.1324], ["Si", 0.125, 0.625, 0.1324], ["Si", 0.375, 0.875, 0.1324], ["Si", 0.625, 0.125, 0.1324], ["Si", 0.875, 0.375, 0.1324], ["Si", 0.625, 0.625, 0.1324], ["Si", 0.875, 0.875, 0.1324], ["Si", 0.0012, 0.9952, 0.0886], ["Si", 0.2508, 0.2512, 0.0864], ["Si", 0.0045, 0.4921, 0.0885], ["Si", 0.2566, 0.747, 0.0896], ["Si", 0.5019, 0.998, 0.0875], ["Si", 0.7497, 0.2506, 0.0871], ["Si", 0.5007, 0.4987, 0.0867], ["Si", 0.7513, 0.7482, 0.0872], ["Si", 0.1246, 0.3723, 0.0392], ["Si", 0.3776, 0.1246, 0.0435], ["Si", 0.14, 0.8777, 0.047], ["Si", 0.3723, 0.621, 0.0421], ["Si", 0.6266, 0.3778, 0.0415], ["Si", 0.8688, 0.1132, 0.0445], ["Si", 0.6264, 0.8726, 0.0414], ["Si", 0.8768, 0.614, 0.0466], ["Si", 0.0215, 0.2055, 0.0039], ["Si", 0.258, 0.0011, 0.9976], ["Si", 0.0253, 0.7296, 0.0124], ["Si", 0.2259, 0.5259, 0.9952], ["Si", 0.5142, 0.2354, 0.9992], ["Si", 0.7197, 0.023, 0.9962], ["Si", 0.4757, 0.7701, 0.0006], ["Si", 0.7549, 0.5015, 0.9967], ["O", 0.5079, 0.0572, 0.7068], ["O", 0.6211, 0.1346, 0.9863], ["Hf", 0.3775, 0.8658, 0.9159], ["O", 0.0043, 0.5029, 0.8005], ["Hf", 0.2511, 0.2701, 0.6137], ["Hf", 0.6718, 0.9804, 0.7085], ["O", 0.1538, 0.8611, 0.8251], ["O", 0.5998, 0.0676, 0.8172], ["O", 0.1943, 0.2966, 0.555], ["O", 0.2779, 0.6743, 0.6647], ["Hf", 0.7731, 0.1395, 0.8097], ["Hf", 0.7681, 0.3854, 0.7288], ["O", 0.3393, 0.0185, 0.7836], ["Hf", 0.4011, 0.3984, 0.9063], ["La", 0.9032, 0.1623, 0.6209], ["O", 0.3828, 0.7619, 0.7632], ["Hf", 0.7264, 0.5021, 0.6089], ["O", 0.7461, 0.9807, 0.9462], ["O", 0.6068, 0.314, 0.7099], ["Hf", 0.3369, 0.1147, 0.723], ["O", 0.841, 0.689, 0.902], ["O", 0.9683, 0.4602, 0.4835], ["Hf", 0.6088, 0.6571, 0.5254], ["O", 0.0413, 0.5092, 0.7029], ["La", 0.5745, 0.7874, 0.8075], ["O", 0.8534, 0.9532, 0.5823], ["O", 0.6828, 0.8098, 0.7412], ["O", 0.4725, 0.9661, 0.487], ["O", 0.4972, 0.5311, 0.4925], ["Hf", 0.7497, 0.6876, 0.693], ["Hf", 0.2165, 0.7701, 0.5561], ["O", 0.0157, 0.036, 0.672], ["O", 0.1477, 0.2032, 0.7403], ["O", 0.7975, 0.0621, 0.7485], ["O", 0.0196, 0.2945, 0.8774], ["O", 0.8192, 0.4157, 0.96], ["O", 0.8002, 0.5631, 0.7481], ["La", 0.5484, 0.1883, 0.6391], ["Hf", 0.6217, 0.4344, 0.8351], ["O", 0.9988, 0.924, 0.8857], ["O", 0.2663, 0.4611, 0.7458], ["O", 0.5006, 0.7448, 0.9473], ["Hf", 0.4535, 0.3837, 0.7368], ["O", 0.3409, 0.2848, 0.6926], ["Hf", 0.9844, 0.6269, 0.7513], ["O", 0.4016, 0.2379, 0.7743], ["O", 0.1222, 0.6239, 0.4552], ["O", 0.7366, 0.497, 0.674], ["O", 0.3725, 0.8777, 0.9887], ["O", 0.8626, 0.8635, 0.4602], ["O", 0.5241, 0.4903, 0.7844], ["O", 0.5406, 0.5116, 0.8942], ["O", 0.7655, 0.7628, 0.5411], ["O", 0.4549, 0.5337, 0.6923], ["O", 0.1912, 0.1863, 0.474], ["La", 0.5249, 0.3429, 0.5383], ["Hf", 0.6533, 0.664, 0.9107], ["Hf", 0.8658, 0.3966, 0.529], ["O", 0.7632, 0.1783, 0.8781], ["O", 0.2834, 0.4454, 0.858], ["O", 0.5426, 0.8024, 0.5601], ["La", 0.2396, 0.6551, 0.8462], ["O", 0.5495, 0.5641, 0.5922], ["Hf", 0.6986, 0.8546, 0.598], ["O", 0.7943, 0.9625, 0.8376], ["O", 0.2603, 0.176, 0.8588], ["O", 0.7274, 0.3196, 0.7917], ["O", 0.9618, 0.2133, 0.9548], ["O", 0.2118, 0.78, 0.9121], ["O", 0.1236, 0.8123, 0.6177], ["Hf", 0.4248, 0.1355, 0.8319], ["O", 0.2677, 0.7789, 0.493], ["O", 0.4406, 0.1628, 0.5578], ["Hf", 0.9851, 0.1028, 0.7329], ["O", 0.5957, 0.0091, 0.5945], ["O", 0.964, 0.1182, 0.8054], ["O", 0.7977, 0.4352, 0.8664], ["O", 0.7794, 0.6815, 0.6238], ["O", 0.9195, 0.7395, 0.804], ["Hf", 0.4593, 0.9813, 0.5512], ["O", 0.0371, 0.7442, 0.5432], ["La", 0.1087, 0.1043, 0.9087], ["O", 0.9235, 0.722, 0.6961], ["La", 0.1446, 0.3253, 0.8185], ["O", 0.5031, 0.2977, 0.8567], ["O", 0.2209, 0.4475, 0.6436], ["O", 0.9638, 0.8115, 0.9739], ["La", 0.0436, 0.6186, 0.6338], ["O", 0.7386, 0.3034, 0.4916], ["O", 0.0091, 0.0034, 0.4951], ["Hf", 0.0219, 0.7659, 0.9164], ["O", 0.1039, 0.0764, 0.5872], ["O", 0.6665, 0.7011, 0.467], ["O", 0.2417, 0.9594, 0.7046], ["O", 0.2893, 0.4848, 0.9498], ["O", 0.1156, 0.6298, 0.9846], ["O", 0.3718, 0.3605, 0.4596], ["Hf", 0.1483, 0.3608, 0.6998], ["O", 0.4085, 0.7702, 0.8597], ["Hf", 0.6682, 0.004, 0.8881], ["Hf", 0.0995, 0.1618, 0.5298], ["O", 0.9114, 0.2781, 0.716], ["O", 0.7179, 0.511, 0.5382], ["O", 0.6678, 0.845, 0.6626], ["O", 0.0905, 0.2629, 0.6485], ["O", 0.938, 0.2316, 0.5436], ["O", 0.4757, 0.0186, 0.8876], ["O", 0.2814, 0.6185, 0.5785], ["O", 0.0473, 0.6165, 0.8777], ["O", 0.1574, 0.6997, 0.7533], ["Hf", 0.9124, 0.8619, 0.5305], ["O", 0.1343, 0.1103, 0.9913], ["O", 0.416, 0.3643, 0.6081], ["O", 0.6168, 0.1311, 0.4569], ["O", 0.0419, 0.9385, 0.7571], ["O", 0.3027, 0.9228, 0.5761], ["O", 0.6846, 0.62, 0.8397], ["Hf", 0.1718, 0.9766, 0.6397], ["O", 0.3124, 0.1073, 0.6419], ["O", 0.6788, 0.6088, 0.9718], ["O", 0.7362, 0.0926, 0.6627], ["O", 0.9059, 0.4662, 0.5902], ["O", 0.6878, 0.317, 0.5966], ["O", 0.4561, 0.2851, 0.9539], ["Hf", 0.3814, 0.5457, 0.6275], ["Hf", 0.9705, 0.9165, 0.8193], ["Hf", 0.2243, 0.8794, 0.7661], ["O", 0.2705, 0.0092, 0.9427], ["Hf", 0.3166, 0.6319, 0.7236], ["O", 0.6341, 0.8281, 0.8826], ["Hf", 0.8861, 0.5922, 0.8465], ["Hf", 0.8633, 0.3081, 0.9092]]}, "definitions": "The barrier for holes is the channel's valence edge less the insulator's, and that for electrons is the insulator's conduction edge less the channel's. By our own rule, the glass's valence edge passes over one filled level for every 20 anions, which in oxides usually puts it 0.2 to 0.7 eV under the highest, and with nitrogen can put it further. Its conduction edge passes over up to as many empty levels that are spread over fewer than ten atoms.", "run_times": ["r²SCAN and HSE06 on the channel's crystal in our DFT code (8 atoms): 26 s on 16 vCPUs (Intel Xeon).", "melt, quench and vibrations of the glass with PET-MAD, 6 runs (87 atoms): 775 to 842 s each on 4 vCPUs (Intel Xeon).", "r²SCAN relaxation of the glass in our DFT code, 6 runs (87 atoms): 113 to 552 s each on 16 vCPUs (AMD EPYC, Intel Xeon).", "levels of the glass in our DFT code, once with HSE06 and twice with dielectric-dependent PBE0, 6 runs (87 atoms): 281 to 565 s each on 16 vCPUs (AMD EPYC).", "melt and quench of the insulator on the channel with PET-MAD, 10 runs (220 atoms): 549 to 1,159 s each on 16 vCPUs (AMD EPYC).", "r²SCAN relaxation of the stack in our DFT code, 10 runs (220 atoms): 213 to 543 s each on 16 vCPUs (AMD EPYC, Intel Xeon)."]}